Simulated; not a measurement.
{"formula": "Mn2Pd5Zn", "space_group": "Pbam", "property": "magnetic ground state among collinear orders", "method": {"name": "r²SCAN", "program": "dft", "known_error": "On metals of V to Ni other than oxides and halides in our tests, it told rightly whether a magnet has a net moment or is an antiferromagnet in 82 of 96, made strong magnets' net moments 14% too large on average, and gave moments to 13 of 22 that have no magnetic order. Its competing phases and elements may have used any of our builds. Put on one zero, their energies agreed within 0.13 meV per atom in nine of ten, but about one magnetic run in fifty ended in another state."}, "notes": ["The moments are spins alone, and a site's is that within a sphere whose radius is about 0.4 of its atom's shortest bond.", "A label such as Pd1 counts that element's sites, in the structure's order.", "Moments that are too large can reverse the polarisation's sign, as they do in iron.", "In our tests r²SCAN made most magnetic metals' net moments too large, a few by over half. A weak moment can be several times too large, and even a large one may not be real."], "caution": "Some of these results are doubtful; see the notes after them.", "values": {"magnetic_order": "ferromagnetic", "kind_of_order_is_decided_in_this_method": true, "net_moment_μB_per_formula_unit": 8.98, "magnetisation_T": 0.9, "site_moments_μB": {"Mn": 4.14, "Pd1": 0.13, "Pd2": 0.13, "Pd3": 0.13, "Zn": -0.04}, "spin_polarisation_at_fermi_level_percent": -8, "list_of_orders": [{"order": "parallel spins", "energy_meV_per_magnetic_atom": 0}, {"order": "spins opposed in none of the Mn–Mn pairs at 3.57 Å, none at 3.65 Å and half at 4.04 Å", "energy_meV_per_magnetic_atom": 37}, {"order": "spins opposed in none of the Mn–Mn pairs at 3.57 Å, half at 3.65 Å and none at 4.04 Å", "energy_meV_per_magnetic_atom": 44}, {"order": "spins opposed in all of the Mn–Mn pairs at 3.57 Å, none at 3.65 Å and none at 4.04 Å", "energy_meV_per_magnetic_atom": 45}]}, "structure": {"cell": {"a": 5.419, "b": 10.694, "c": 4.035}, "sites": [["Mn", "4g", 0.1942, 0.1355, 0], ["Pd", "2b", 0, 0, 0.5], ["Pd", "4g", 0.1981, 0.3883, 0], ["Pd", "4h", 0.0633, 0.743, 0.5], ["Zn", "2d", 0, 0.5, 0.5]], "relaxed_in": "r²SCAN", "starting_structure": "a calculated one from the Alexandria database"}, "ground_state": {"method": "r²SCAN", "program": "dft", "energy_above_hull_meV_per_atom": 0}, "notes_on_the_results": {"notes": ["By their coarse meshes of k-points, the list's energies can be several meV off.", "The polarisation is averaged over about 0.1 eV, and is negative since it favours the minority spin.", "This is the lowest state found from 13 collinear starts. The list's distances and energies, per Mn, are from rougher runs with fewer k-points, on the structure relaxed from parallel spins. With the two compared states relaxed and with the full k-points, the best other state of short period (spins opposed in none of the pairs at 3.57 Å, half at 3.65 Å and none at 4.04 Å) lies 45 meV per Mn higher. An order that turns over less often, as with two layers up and two down, or unevenly, as with one spin in four, lies closer to parallel spins, at +37 meV per Mn in the rougher runs, but isn't counted as the best other state. The list leaves out further states, from +46 up."]}}